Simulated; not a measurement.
{"formula": "C23H13NO2", "space_group": "P2_1/m", "property": "effective masses", "method": {"name": "r²SCAN+rVV10 without spin–orbit coupling or phonons, as the bare bands' conductivity masses, averaged over each edge's carriers at 300 K", "program": "The DFT code and BoltzTraP2 26.3.1"}, "notes": ["A carrier's mass is the harmonic mean over directions.", "The distance to the next band is the least at one k-point, among the states within 0.1 eV of the edge.", "A density-of-states mass gives the effective density of states at 300 K, and can lie under the conductivity mass where a band isn't parabolic.", "Values are capped at 50 mₑ. A heavier mass is only rough, and the interpolation's noise can make it far too light.", "Coordinates of k are in the reciprocal axes of the conventional cell."], "caution": "The crystal's structure or ground state is in some doubt; see the notes after the results.", "values": {"electron_mass_mₑ": 10, "electron_masses_by_direction_mₑ": {"along b": 4.3, "at 9° from a": 23, "at 9° from the normal to the ab plane": "over 50"}, "electron_density_of_states_mass_mₑ": 13, "effective_density_of_conduction_states_at_300_K_per_cm3": 1.1e+21, "conduction_bottom_at": "near k = (0.03, 0.3, −0.46)", "distance_to_the_next_conduction_band_eV": 0.0, "hole_mass_mₑ": 12, "hole_masses_by_direction_mₑ": {"along b": 6.7, "at 9° from c": 14, "at 9° from the normal to the bc plane": 30}, "hole_density_of_states_mass_mₑ": 8.7, "effective_density_of_valence_states_at_300_K_per_cm3": 6.4e+20, "valence_top_at": "zone-boundary point k = (0, 0, 0.5)", "distance_to_the_next_valence_band_eV": 0.0}, "structure": {"cell": {"a": 9.571, "b": 6.826, "c": 11.675, "beta": 94.75}, "sites": [["C", "2e", -0.0015, 0.25, 0.1234], ["C", "2e", 0.0136, 0.25, 0.5736], ["C", "2e", 0.0644, 0.25, 0.8973], ["C", "2e", 0.0954, 0.25, 0.7756], ["C", "2e", 0.1514, 0.25, 0.5428], ["C", "2e", 0.1419, 0.25, 0.1012], ["C", "2e", 0.1754, 0.25, 0.9874], ["C", "2e", 0.2339, 0.25, 0.7441], ["C", "2e", 0.2603, 0.25, 0.6283], ["C", "2e", 0.2507, 0.25, 0.1997], ["C", "2e", 0.3227, 0.25, 0.9591], ["C", "2e", 0.353, 0.25, 0.8315], ["C", "2e", 0.4564, 0.25, 0.3835], ["C", "2e", 0.7118, 0.25, 0.1575], ["C", "2e", 0.7519, 0.25, 0.0469], ["C", "2e", 0.8131, 0.25, 0.2522], ["C", "2e", 0.8957, 0.25, 0.0274], ["C", "2e", 0.9534, 0.25, 0.2357], ["C", "2e", 0.9862, 0.25, 0.6883], ["C", "4f", 0.3018, 0.0734, 0.2462], ["C", "4f", 0.4043, 0.074, 0.3378], ["H", "2e", 0.0315, 0.25, 0.3082], ["H", "2e", 0.1745, 0.25, 0.4535], ["H", "2e", 0.368, 0.25, 0.6068], ["H", "2e", 0.5388, 0.25, 0.4532], ["H", "2e", 0.6013, 0.25, 0.1712], ["H", "2e", 0.6734, 0.25, 0.9742], ["H", "2e", 0.7788, 0.25, 0.3383], ["H", "2e", 0.8795, 0.25, 0.7118], ["H", "2e", 0.9269, 0.25, 0.5077], ["H", "4f", 0.2646, 0.5631, 0.2074], ["H", "4f", 0.4455, 0.5642, 0.3711], ["O", "2e", 0.4227, 0.25, 0.0299], ["O", "2e", 0.4746, 0.25, 0.8085], ["N", "2e", 0.9309, 0.25, 0.9173]], "relaxed_in": "r²SCAN+rVV10", "starting_structure": "a measured one from the Crystallography Open Database"}, "ground_state": {"method": "r²SCAN+rVV10", "program": "dft", "energy_above_hull_meV_per_atom": 226, "magnetic_order": "none"}, "notes_on_the_results": {"notes": ["Electrons, whose edge lies at a point near k = (0.03, 0.3, −0.46): 4.29 mₑ along b, 22.9 at 9° from a and 76 at 9° from the normal to the ab plane, with a harmonic mean of 10.3. Their density-of-states mass, with all bands and valleys, is 12.8 mₑ. At the edge's own wavevector, the next band lies 0.21 eV higher. Among the states within 0.1 eV of the edge, that vertical distance falls to zero.", "The remaining notes are on the crystal's structure and ground state.", "Its volume ends 6% smaller than in the measured structure from which it began. The calculation leaves out thermal and zero-point expansion.", "In our tests on crystals of molecules, so narrow a gap in r²SCAN+rVV10 was typically 25 to 40% narrower than HSE06's, which may itself be too narrow."], "on_the_method": {"known_error": "We have no test on crystals of molecules or on bands as narrow as its electrons' and holes', whose masses depend strongly on the functional, and whose real carriers often hop as small polarons."}}, "run_times": {"this_property": ["r²SCAN+rVV10 single point with band energies, 6 runs (78 atoms, 18 k-points): from 13 s (bands at 1 k-point) to 93 s (bands at 320 k-points) on 16 vCPUs (Intel Xeon), summing to 5.0 min.", "BoltzTraP2, band interpolation and Boltzmann transport (78 atoms, 6 bands, 428 irreducible k-points): 4 s on 4 vCPUs (AMD EPYC).", "Together these used 80 vCPU-minutes."]}}